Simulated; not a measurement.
{"formula": "C10H16O2", "space_group": "P2_1", "property": "electric field gradients and quadrupole couplings", "method": {"name": "r²SCAN+rVV10", "program": "dft", "known_error": "In our tests on 74 crystals, 83 quadrupole couplings of various elements lay typically 10% from the measured ones, and within 25% four times in five, though small ones can be far off."}, "notes": ["The gradients are for atoms at rest. Vzz is the tensor's principal value of largest size. A coupling is the size of eQVzz/h, for the isotope's tabulated quadrupole moment Q (Stone, IAEA, INDC(NDS)-0833, 2021). A site's number counts its element's sites in the structure's order.", "Our tests had no ²H. Where water or a CH₃, NH₃ or NH₄ group turns, a measured coupling is an average, and can be far smaller.", "The remaining notes are on the crystal's structure and ground state.", "In a crystal of molecules, the gap in r²SCAN+rVV10 was typically 35 to 45% narrower than by G₀W₀ in our tests."], "caution": "Some of these results are doubtful; see the notes after them.", "structure": {"cell": {"a": 8.431, "b": 5.915, "c": 8.703, "beta": 98.35}, "sites": [["C", "2a", 0.038, 0, 0.188], ["C", "2a", 0.1629, 0.2809, 0.3899], ["C", "2a", 0.1831, 0.057, 0.307], ["C", "2a", 0.3041, 0.3575, 0.1796], ["C", "2a", 0.252, 0.0422, 0.8029], ["C", "2a", 0.331, 0.1103, 0.2271], ["C", "2a", 0.3724, 0.6666, 0.7401], ["C", "2a", 0.4528, 0.4925, 0.176], ["C", "2a", 0.3991, 0.9072, 0.7911], ["C", "2a", 0.4887, 0.0742, 0.3337], ["H", "2a", 0.0121, 0.134, 0.1014], ["H", "2a", 0.0405, 0.3105, 0.4129], ["H", "2a", 0.0598, 0.843, 0.1281], ["H", "2a", 0.0669, 0.4756, 0.754], ["H", "2a", 0.2117, 0.7391, 0.3686], ["H", "2a", 0.2445, 0.2833, 0.5002], ["H", "2a", 0.2291, 0.3682, 0.0655], ["H", "2a", 0.1779, 0.9607, 0.8805], ["H", "2a", 0.1775, 0.0517, 0.6893], ["H", "2a", 0.3305, 0.0075, 0.1223], ["H", "2a", 0.2807, 0.2129, 0.8453], ["H", "2a", 0.2611, 0.6565, 0.6587], ["H", "2a", 0.3545, 0.5647, 0.842], ["H", "2a", 0.4369, 0.6671, 0.1375], ["H", "2a", 0.4864, 0.159, 0.4451], ["H", "2a", 0.5046, 0.8942, 0.359], ["O", "2a", 0.2092, 0.8853, 0.4208], ["O", "2a", 0.2048, 0.4547, 0.2889]], "relaxed_in": "r²SCAN+rVV10", "starting_structure": "a measured one from the Crystallography Open Database"}, "values": {"sites": {"C1": {"Vzz_1e21_V_per_m2": 0.36, "asymmetry": 0.82}, "C2": {"Vzz_1e21_V_per_m2": 3.95, "asymmetry": 0.16}, "C3": {"Vzz_1e21_V_per_m2": 2.9, "asymmetry": 0.11}, "C4": {"Vzz_1e21_V_per_m2": 4.17, "asymmetry": 0.06}, "C5": {"Vzz_1e21_V_per_m2": 0.45, "asymmetry": 0.95}, "C6": {"Vzz_1e21_V_per_m2": 0.38, "asymmetry": 0.72}, "C7": {"Vzz_1e21_V_per_m2": -0.45, "asymmetry": 0.35}, "C8": {"Vzz_1e21_V_per_m2": 1.57, "asymmetry": 0.93}, "C9": {"Vzz_1e21_V_per_m2": 3.35, "asymmetry": 0.44}, "C10": {"Vzz_1e21_V_per_m2": -0.63, "asymmetry": 0.72}, "H1": {"Vzz_1e21_V_per_m2": 2.81, "asymmetry": 0.02, "isotope": "2H", "quadrupole_coupling_size_MHz": 0.194, "highest_NQR_line_MHz": 0.147}, "H2": {"Vzz_1e21_V_per_m2": 2.65, "asymmetry": 0.06, "isotope": "2H", "quadrupole_coupling_size_MHz": 0.183, "highest_NQR_line_MHz": 0.14}, "H3": {"Vzz_1e21_V_per_m2": 2.78, "asymmetry": 0.03, "isotope": "2H", "quadrupole_coupling_size_MHz": 0.192, "highest_NQR_line_MHz": 0.146}, "H4": {"Vzz_1e21_V_per_m2": 2.83, "asymmetry": 0.03, "isotope": "2H", "quadrupole_coupling_size_MHz": 0.196, "highest_NQR_line_MHz": 0.148}, "H5": {"Vzz_1e21_V_per_m2": 3.47, "asymmetry": 0.17, "isotope": "2H", "quadrupole_coupling_size_MHz": 0.239, "highest_NQR_line_MHz": 0.19}, "H6": {"Vzz_1e21_V_per_m2": 2.64, "asymmetry": 0.06, "isotope": "2H", "quadrupole_coupling_size_MHz": 0.182, "highest_NQR_line_MHz": 0.139}, "H7": {"Vzz_1e21_V_per_m2": 2.62, "asymmetry": 0.04, "isotope": "2H", "quadrupole_coupling_size_MHz": 0.181, "highest_NQR_line_MHz": 0.138}, "H8": {"Vzz_1e21_V_per_m2": 2.78, "asymmetry": 0.03, "isotope": "2H", "quadrupole_coupling_size_MHz": 0.192, "highest_NQR_line_MHz": 0.145}, "H9": {"Vzz_1e21_V_per_m2": 2.75, "asymmetry": 0.01, "isotope": "2H", "quadrupole_coupling_size_MHz": 0.19, "highest_NQR_line_MHz": 0.143}, "H10": {"Vzz_1e21_V_per_m2": 2.71, "asymmetry": 0.02, "isotope": "2H", "quadrupole_coupling_size_MHz": 0.187, "highest_NQR_line_MHz": 0.141}, "H11": {"Vzz_1e21_V_per_m2": 2.85, "asymmetry": 0.03, "isotope": "2H", "quadrupole_coupling_size_MHz": 0.197, "highest_NQR_line_MHz": 0.149}, "H12": {"Vzz_1e21_V_per_m2": 2.75, "asymmetry": 0.04, "isotope": "2H", "quadrupole_coupling_size_MHz": 0.19, "highest_NQR_line_MHz": 0.144}, "H13": {"Vzz_1e21_V_per_m2": 2.69, "asymmetry": 0.02, "isotope": "2H", "quadrupole_coupling_size_MHz": 0.186, "highest_NQR_line_MHz": 0.14}, "H14": {"Vzz_1e21_V_per_m2": 2.87, "asymmetry": 0.08, "isotope": "2H", "quadrupole_coupling_size_MHz": 0.198, "highest_NQR_line_MHz": 0.153}, "H15": {"Vzz_1e21_V_per_m2": 2.75, "asymmetry": 0.03, "isotope": "2H", "quadrupole_coupling_size_MHz": 0.19, "highest_NQR_line_MHz": 0.144}, "H16": {"Vzz_1e21_V_per_m2": 2.77, "asymmetry": 0.02, "isotope": "2H", "quadrupole_coupling_size_MHz": 0.191, "highest_NQR_line_MHz": 0.145}, "O1": {"Vzz_1e21_V_per_m2": -16.5, "asymmetry": 0.96, "Vzz_axis": "at 88° to the line to its nearest atom, an H", "isotope": "17O", "quadrupole_coupling_size_MHz": 10.2, "highest_NQR_line_MHz": 2.71}, "O2": {"Vzz_1e21_V_per_m2": -19.2, "asymmetry": 0.86, "Vzz_axis": "at 89° to its shortest bond (to C)", "isotope": "17O", "quadrupole_coupling_size_MHz": 11.9, "highest_NQR_line_MHz": 3.22}}}, "ground_state": {"method": "r²SCAN+rVV10", "program": "dft", "energy_above_hull_meV_per_atom": 137, "magnetic_order": "none"}, "notes_on_the_results": {"notes": ["By Löwdin's projections, O1's p orbital along the axis of Vzz holds 1.92 electrons, and the two across it 1.50 each on average; O2's p orbital along the axis of Vzz holds 1.90 electrons, and the two across it 1.42 each on average. These counts move charge from anions to cations, so they compare only between sites with like neighbours, and to about 0.03 electron. In our tests such counts followed large changes of a gradient, but not always those of about 10%.", "Where the asymmetry is near 1, Vzz's sign and axis say little.", "The remaining notes are on the crystal's structure and ground state.", "The crystal's relaxation moved far from the starting structure.", "Its volume ends 10% smaller and its cell's a ends 6% shorter than in the measured structure from which it began. The calculation leaves out thermal and zero-point expansion.", "Another structure of this formula, in space group C2/c, made of separate C₅H₈O molecules, lies 18 meV per atom below the crystal."]}, "run_times": {"this_property": ["r²SCAN+rVV10 single point with electric field gradients (56 atoms, 100 k-points): 19 s on 16 vCPUs (AMD EPYC).", "r²SCAN+rVV10 single point (56 atoms, 100 k-points): 29 s on 16 vCPUs (AMD EPYC).", "Together these used 13 vCPU-minutes."]}}